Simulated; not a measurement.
{"formula": "Sr2ScUO6", "space_group": "P2_1/c", "property": "magnetic ground state among collinear orders", "method": {"name": "r²SCAN+U (U = 1 eV on uranium)", "program": "dft", "known_error": "On oxides and halides of Ce and uranium we have tested it on only two measured magnets, which are too few to give its error."}, "notes": ["The moments are spins alone, and a site's is that within a sphere whose radius is about 0.4 of its atom's shortest bond.", "The values with spin–orbit coupling rest on a further run, with no atom moved and the spins started along c. All the others leave it out. A small change in an actinide's spin doesn't show that the coupling matters little.", "The moments on uranium are the spins alone, without the orbital moment, which opposes the spin and is usually as large or larger. The real moments on uranium, and their order, may be quite different, or they may vanish.", "In our tests on UO₂, CeO₂ and CeF₃, the gap in r²SCAN+U was about 1 to 3 eV too narrow (against the measured gaps in Chen and Kaltsoyannis, J. Phys. Chem. C 126, 11426, 2022; Lukens et al., Chemical Science, 2023; and Itoh et al., Journal of Luminescence, 2009).", "With spin–orbit coupling a gap in r²SCAN+U is usually too narrow, so it needn't be nearer the real one than the gap without."], "caution": "Some of these results are doubtful; see the notes after them.", "values": {"magnetic_order": "ferromagnetic", "kind_of_order_is_decided_in_this_method": false, "net_moment_μB_per_formula_unit": 1.0, "magnetisation_T": 0.081, "site_moments_μB": {"U": 0.89}, "with_spin_orbit": {"sizes_of_spin_moments_μB": {"U": 0.83}, "net_spin_moment_μB_per_formula_unit": 0.95}, "without_it_on_the_same_k_points": {"sizes_of_spin_moments_μB": {"U": 0.89}, "net_spin_moment_μB_per_formula_unit": 1.0}, "list_of_orders": [{"order": "spins opposed in all of the U–U pairs at 5.85 Å, half at 5.87 Å and none at 5.92 Å", "energy_meV_per_magnetic_atom": -0.2}, {"order": "spins opposed in none of the U–U pairs at 5.85 Å, half at 5.87 Å and all at 5.92 Å", "energy_meV_per_magnetic_atom": -0.2}, {"order": "spins opposed in none of the U–U pairs at 5.85 Å, half at 5.87 Å and none at 5.92 Å", "energy_meV_per_magnetic_atom": -0.1}, {"order": "parallel spins", "energy_meV_per_magnetic_atom": 0}]}, "structure": {"cell": {"a": 5.85, "b": 5.916, "c": 10.137, "beta": 125.09}, "sites": [["Sr", "4e", 0.2406, 0.0366, 0.7493], ["Sc", "2a", 0, 0, 0], ["U", "2d", 0.5, 0, 0.5], ["O", "4e", 0.165, 0.2122, 0.4567], ["O", "4e", 0.2423, 0.7094, 0.4552], ["O", "4e", 0.331, 0.0242, 0.2479]], "relaxed_in": "r²SCAN+U (U = 1 eV on uranium)", "starting_structure": "a calculated one from the Alexandria database"}, "ground_state": {"method": "r²SCAN+U", "program": "dft", "energy_above_hull_meV_per_atom": 0}, "notes_on_the_results": {"notes": ["By their coarse meshes of k-points, the list's energies can be several meV off.", "The lowest orders that were compared lie within 1 meV per magnetic atom of each other, so in this method the crystal would order only below about 10 K, if at all, unless other pairs of spins couple more strongly.", "The magnetic order is undecided, since the lowest states are too close to rank with confidence. One of them has opposed spins and no net moment, and the values are for another.", "No state is clearly lower than this one, of those found from nine collinear starts. The list's distances and energies, per U, are from rougher runs with fewer k-points, on the structure relaxed from parallel spins. With the full k-points, and relaxed only where that promised a gain, the best other state lies 0.3 meV per U lower. That is so slight that parallel spins are shown by convention. The gap depends on the order: in r²SCAN+U and on the same k-points, another state, with opposed spins and no net moment, has a gap that is 0.12 eV wider. The list leaves out further states, from +0.1 up.", "The electrons with a U may settle in several states, and this is the lowest that a search found in this cell."]}}